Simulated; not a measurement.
{"formula": "La3Ni", "space_group": "Pnma", "property": "relaxed structure and ground state", "method": {"name": "r²SCAN+D4", "program": "dft", "in_general": "The crystal is relaxed with density functional theory in a plane-wave PAW code, using r²SCAN+D4, with spin. That is r²SCAN, a meta-GGA functional, with the D4 correction for dispersion forces. DFT starts from a learned potential's guess (PET-MAD or PET-OMat) where that lies near the starting structure, and from the starting structure too where the guess goes far. A few collinear magnetic orders are tried wherever a moment survives, and the relaxation keeps the starting symmetry unless such an order lowers it. All this is at 0 K, for perfectly ordered crystals, without zero-point energy, spin–orbit coupling or a Hubbard U. D4 adds an attraction between pairs of atoms, whose strength goes by their elements, their numbers of neighbours and their estimated charges, and a term for triples. For many elements the pairs' strength can change abruptly with the number of neighbours, which put steps of up to 40 meV per atom in the energies of their measured crystals as we scaled the cells. Such steps turned up with Be, Na, Mg, K, Ca, Cr, Mn, Fe, Co, Ni, Rb, Sr, Tc, Ru, Pd, In, Sn, Cs, Ba, Eu, Re, Os, Tl and Pb, though seldom with some of them. Smaller ones, of up to about 7 meV per atom, also turned up with some of the other elements, most often Mo and W."}, "notes": ["The dispersion term of r²SCAN+D4 can change abruptly with an atom's number of neighbours. As we scaled measured crystals' cells, this put steps of up to 12 meV per atom in the energies of some with Ni. We didn't check this crystal or its elements' references for such a step. One could make its cell and energy wrong."], "structure": {"cell": {"a": 7.035, "b": 10.166, "c": 6.672}, "sites": [["La", "4c", 0.0354, 0.25, 0.1421], ["La", "8d", 0.1603, 0.0667, 0.6761], ["Ni", "4c", 0.3776, 0.25, 0.9305]], "relaxed_in": "r²SCAN+D4", "starting_structure": "a calculated one from the Materials Project", "before_relaxation": {"space_group": "Pnma", "cell": {"a": 7.111, "b": 10.253, "c": 6.682}, "sites": [["La", "4c", 0.0423, 0.25, 0.1447], ["La", "8d", 0.1628, 0.0697, 0.6754], ["Ni", "4c", 0.3789, 0.25, 0.9331]]}}, "values": {"volume_Å3_per_atom": 29.82, "density_g_per_cm3": 6.62, "formation_energy_eV_per_atom": -0.157, "band_gap_eV": 0.0, "magnetic_order": "none"}, "notes_on_the_results": {"notes": ["Relaxed La₃Ni: space group Pnma, 16 atoms in the primitive cell, 29.82 Å³ per atom, 6.62 g/cm³", "Neighbours: La1 has 2 Ni at 2.79 and 3.06 Å (142° apart) and 10 La at 3.71 to 3.87 Å. La2 has 3 Ni (1 at 2.82, 1 at 2.95 and 1 at 3.62 Å, the nearest two 95° apart) and 10 La at 3.53 to 3.87 Å. Ni has 8 La (6 at 2.79 to 3.06 and 2 at 3.62 Å).", "Formation energy: −0.157 eV per atom, from double hcp La (space group P6_3/mmc) and ferromagnetic fcc Ni (space group Fm-3m).", "Magnetism: no moments. No lower state came from starting with parallel or opposed spins. The first, coarse run had moments, which died in the relaxation.", "Band gap (r²SCAN+D4): none, so it is a metal. The density of states at the Fermi level, averaged over about 0.1 eV, is 0.96 per eV per atom."]}, "run_times": {"this_calculation": ["r²SCAN+D4 single point, 2 runs (16 atoms): 17 s (72 k-points, light settings) and 49 s (24 k-points, spin-polarised) on 4 vCPUs (AMD EPYC).", "r²SCAN+D4 single point, 18 runs (16 atoms): from 18 s (200 k-points) to 4.2 min (72 k-points, spin-polarised, light settings) on 16 vCPUs (AMD EPYC), summing to 18 min.", "r²SCAN+D4 relaxation, 2 runs (16 atoms, 90 k-points, spin-polarised, 8 steps): 1.8 to 4.8 min each on 16 vCPUs (AMD EPYC).", "r²SCAN+D4 single point with band energies (16 atoms, 96 k-points, bands at 116 k-points): 72 s on 16 vCPUs (Intel Xeon).", "Together these used 6.8 vCPU-hours."]}}